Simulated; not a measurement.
{"formula": "ZrNi2Pt", "space_group": "I-4m2", "property": "Bader charges", "method": {"name": "r²SCAN, with Bader's analysis of the density", "program": "our DFT code", "known_error": "In our tests on over 100 crystals, our DFT code's and VASP's mean charges of an element differed by 0.01 e in the median, and by about 0.3 e at most, in perchlorates, where our DFT code's match a calculation with all the electrons."}, "notes": ["Sites are numbered by element in the order of the structure's list, and are given only where an element's atoms differ by 0.05 e or more.", "A Bader charge is not an oxidation state: in a salt it's usually smaller, and in an alloy it also counts how the atoms share the space.", "Our own script averages the atoms' charges, and gives any maximum of the density on a bond between two like atoms of a non-metal or metalloid to those atoms.", "Electrons between the atoms, as in an electride, count as an atom's unless the density has a maximum there.", "The values leave out spin–orbit coupling."], "structure": {"cell": {"a": 3.786, "c": 7.912}, "sites": [["Zr", "2a", 0, 0, 0], ["Ni", "2b", 0, 0, 0.5], ["Ni", "2c", 0, 0.5, 0.25], ["Pt", "2d", 0, 0.5, 0.75]], "relaxed_in": "r²SCAN", "starting_structure": "a calculated one from the Alexandria database"}, "values": {"mean_charges_e": {"Zr": 1.71, "Ni": -0.25, "Pt": -1.2}, "charges_of_unlike_sites_e": {"Ni1": -0.29, "Ni2": -0.22}, "mean_basin_volumes_Å3": {"Zr": 11.9, "Ni": 12.6, "Pt": 19.6}}, "ground_state": {"method": "r²SCAN", "program": "our DFT code", "energy_above_hull_meV_per_atom": 77, "magnetic_order": "none"}, "notes_on_the_results": {"notes": ["The remaining notes are on the crystal's structure and ground state.", "The crystal lies 77 meV per atom above another structure of this formula, one built by analogy with a form of ZrPd₂Pt, in space group Cmcm."]}, "run_times": {"this_property": ["Our DFT code, r²SCAN single point with Bader charges (4 atoms, 3,888 k-points): 59 s on 4 vCPUs (Intel Xeon)."]}}